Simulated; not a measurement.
{"formula": "Gd2Cr2C3", "space_group": "C2/m", "property": "plasma frequency and Fermi velocity", "method": {"name": "r²SCAN", "program": "The DFT code and BoltzTraP2 26.3.1", "known_error": "In our tests on 28 metals, its plasma frequencies missed the measured ones by 13% in the median and were mostly too high, most of all in the magnets Fe and FeSn, at 1.7 and 2.6 times the measured."}, "notes": ["BoltzTraP2 interpolated the bands from 782 irreducible k-points. The sums over the Fermi surface are at 300 K, without spin–orbit coupling. The plasma frequency is Drude's, unscreened. All electrons are taken to have one mean free path λ, which isn't calculated. Correlations that make electrons heavier are left out.", "These are the figures of the magnetic order that is given, and can change much with that order.", "The remaining notes are on the crystal's structure and ground state.", "r²SCAN puts the magnetic metals Cr, Fe and Co too low in energy beside many of their compounds, so one that has been made can seem unstable, most of all where that element is among its competing phases.", "r²SCAN can give a metal moments that are too large, or that the real one lacks, and can choose the wrong order."], "caution": "The crystal's structure or ground state is in some doubt; see the notes after the results.", "values": {"plasma_frequency_eV": 2.02, "rms_fermi_velocity_1e5_m_per_s": 2.0, "resistivity_times_mean_free_path_1e-16_ohm_m2": 26.1, "lowest_plasma_frequency_eV": 1.4, "highest_plasma_frequency_eV": 2.65, "resistivity_times_mean_free_path_along_best_axis_1e-16_ohm_m2": 15.7, "resistivity_times_mean_free_path_along_worst_axis_1e-16_ohm_m2": 51.5}, "structure": {"cell": {"a": 10.396, "b": 3.428, "c": 5.611, "beta": 105.18}, "sites": [["Gd", "4i", 0.3963, 0, 0.6807], ["Cr", "4i", 0.1575, 0, 0.8943], ["C", "2a", 0, 0, 0], ["C", "4i", 0.2899, 0, 0.2236]], "relaxed_in": "r²SCAN", "starting_structure": "a calculated one from the Materials Project"}, "ground_state": {"method": "r²SCAN", "program": "dft", "energy_above_hull_meV_per_atom": 10, "magnetic_order": "antiferromagnetic", "kind_of_order_is_decided_in_this_method": false}, "notes_on_the_results": {"notes": ["The plasma frequency is 2.65 eV along b, 1.81 at 4° from [101] and 1.40 at 20° from c, with a root mean square of 2.02. On their own k-mesh, these sums have 0.54 states per eV and atom at the Fermi level.", "The resistivity times λ is 15.7 × 10⁻¹⁶ Ω m² along b, 31.5 at 7° from [101] and 51.5 at 23° from c, with a harmonic mean of 26.1.", "The remaining notes are on the crystal's structure and ground state.", "The magnetic order is undecided, since the lowest states are too close to rank with confidence."]}, "run_times": {"this_property": ["r²SCAN single point with band energies, 6 runs (14 atoms, 486 k-points, spin-polarised): from 28 s (bands at 112 k-points) to 48 s (bands at 391 k-points) on 16 vCPUs (AMD EPYC), summing to 4.1 min.", "BoltzTraP2, band interpolation and Boltzmann transport, 3 runs (14 atoms, 14 bands): from 4 s (112 irreducible k-points) to 7 s (782 irreducible k-points) on 4 vCPUs (AMD EPYC), summing to 16 s.", "Together these used 66 vCPU-minutes."]}}